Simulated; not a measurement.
{"formula": "Y2SiO5", "space_group": "P2_1/c", "property": "point defect", "of": {"defect": "interstitial H"}, "method": {"name": "HSE06 supercell at one k-point, with the atoms held where r²SCAN left them after a search in PBEsol, and corrected for its size", "program": "VASP 6.6.1, with our DFT code for the band gap and the permittivities, and pydefect 0.10.1 for the correction", "known_error": "Hydrogen's levels were 0.09 eV from measured ones on average in eight semiconductors, though in wide gaps it came out deep where a shallow state is also seen."}, "notes": ["Charges from +1 to −3 were calculated, in a supercell of 64 atoms whose images lie 9.6 Å apart. There, at one mean-value k-point, away from Γ, VASP relaxed 16 defect structures with PBEsol, and then, with r²SCAN, the best at each charge that the defect held. A relaxation stops, often at its first step in the second functional, once it is predicted to gain under 4 meV more in the first or 8 meV in the second, and that gain is counted. One that runs out of steps may have up to 50 meV left. The size correction (after Kumagai and Oba) uses a static permittivity of 12.0 to 13.8 by axis.", "Only its likeliest places were calculated, so a lower one may have been missed. Only the nearest neighbours are listed, so longer bonds may be left out.", "The remaining notes are on the crystal's structure and ground state.", "The gap in r²SCAN is typically 20 to 30% too narrow, by our tests."], "caution": "Some of these results are doubtful; see the notes after them.", "structure": {"cell": {"a": 9.051, "b": 6.872, "c": 6.689, "beta": 106.13}, "sites": [["Y", "4e", 0.0268, 0.1253, 0.2325], ["Y", "4e", 0.3763, 0.1394, 0.0621], ["Si", "4e", 0.2995, 0.5884, 0.0277], ["O", "4e", 0.1153, 0.6352, 0.9922], ["O", "4e", 0.1139, 0.119, 0.94], ["O", "4e", 0.292, 0.0713, 0.3404], ["O", "4e", 0.3747, 0.0487, 0.728], ["O", "4e", 0.3961, 0.7188, 0.5216]], "relaxed_in": "r²SCAN", "starting_structure": "a calculated one from the Open Quantum Materials Database"}, "values": {"host_band_gap_eV": 6.52, "stable_charges": [1, -1], "transition_levels": [{"charges": "+1/-1", "above_valence_band_eV": 4.21, "below_conduction_band_eV": 2.3}]}, "ground_state": {"method": "r²SCAN", "program": "our DFT code", "energy_above_hull_meV_per_atom": 12, "magnetic_order": "none"}, "notes_on_the_results": {"notes": ["VASP then ran HSE06 on four of the defect's structures and on the perfect cell, with the atoms held. Those are the states that were stable in r²SCAN or might become so, and the hybrid hasn't tested any other charge. The valence-band top is the perfect cell's highest level, moved by r²SCAN's step from its k-point to the true top, and the gap of 6.5 eV is HSE06's by our DFT code.", "As the Fermi level rises through the gap, the defect's charge goes from +1 to −1. (+1/−1) lies 4.21 eV above the valence-band top and 2.30 eV below the conduction-band bottom. It takes more than one electron at once (negative U), and there the charge 0 lies 1.31 eV higher.", "Counting from the valence-band top, the study from r²SCAN's energies, in the same gap, has (+1/−1) at 4.15 eV.", "At a charge of +1, it has 1 O at 1.03 Å. At a charge of −1, it has 2 Y at 2.06 to 2.21 Å, 1 Si at 2.18 Å and 4 O at 2.23 to 2.47 Å.", "HSE06 often makes so wide a gap too narrow, by a few tenths of an eV or, in the widest, by over 2 eV, so levels may lie further from one edge or both than is given, and one just inside the true gap may be missed.", "The remaining notes are on the crystal's structure and ground state.", "The crystal lies 12 meV per atom above another structure of this formula, a measured one (COD 1542007) in space group C2/c."]}, "run_times": {"this_property": ["Our DFT code, r²SCAN single point (32 atoms, 24 k-points): 12 s on 4 vCPUs (AMD EPYC).", "Our DFT code, HSE06 single point with band energies (32 atoms, 18 k-points, bands at 2 k-points): 91 s on 16 vCPUs (AMD EPYC).", "Our DFT code, r²SCAN single point with band energies (32 atoms, 54 k-points, bands at 4 k-points): 13 s on 16 vCPUs (AMD EPYC).", "Our DFT code, r²SCAN DFPT Γ-point phonons, permittivity and Born charges with their ground state (32 atoms, 24 k-points, further k-points of its own for the field's response): 72 s on 16 vCPUs (AMD EPYC).", "pydefect, finite-size charge corrections, 21 runs: 2 to 4 s each on 4 vCPUs, summing to 51 s.", "Its runs, timed or not, include those on the perfect crystal, and the semilocal search for the defect's structures."]}}